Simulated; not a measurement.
{"subject": "A step of wet etching: the Ge–Si bond of GeH(OH)₂–SiH₃, attacked in water by F⁻, with 3 further water molecules", "context": "The cluster is a free molecule that stands for one site of SiGe, with no lattice to hold it. The etchant is met in ammonium fluoride and buffered HF. Clusters and etchants are crossed systematically, so this needn't be a workable etch, and one step's rate isn't a film's etch rate.", "cluster_smiles": "[OH][GeH:1]([OH])[SiH3:2]", "etchant_smiles": "[F-:3]", "numbered_atoms": "1 is the centre, 2 leaves it, and 3 or an atom like it attacks. Protons on N, O, S and halogens are free to move, so the names are of the starting forms.", "total_charge": -1, "method": {"search": "A learned potential (OrbMol-v2), with a correction for the solvent that we fitted to DFT, searched at random for the complexes, intermediates and saddles, with protons passing directly or by way of the other molecules. It kept only paths on which the named etchant breaks the named bond, though a water may bind the centre too, and which leave the cluster's other bonds whole. So an attack by another of the molecules, on another bond or on a capping group may be faster. Most of that search ran on a quicker network that we taught to copy the potential, which then refined the lowest. All structures are closed shells, so no path by way of radicals, or of the solid's own electrons and holes, was searched.", "structures_and_vibrations": "B3LYP-D4 in PySCF, in a C-PCM continuum of water with SMD's radii (but at least 2 Å for metals), then converged the lowest candidates, followed each saddle downhill to both its ends by relaxations in short steps, and gave the vibrations, by differences of its forces. Its basis is def2-SVP on H to F, and def2-TZVP on heavier atoms without the main groups' f functions, with diffuse functions on N, chalcogens and halogens. Every structure, vibration and energy here is from DFT or beyond. ", "energies": "Final energies are single points by PySCF, in the def2-TZVPD basis with density fitting, in SMD's continuum of water at 25 °C, with SMD18's radii for Br and I and at least 2 Å for each metal. Elements past Kr have def2's scalar-relativistic core potentials, and there is no other relativity, no spin–orbit coupling and no counterpoise correction. The second continuum is C-PCM, with 1.2 times the van der Waals radii (1.32 Å for H, and at least 2.4 Å for metals) and no surface tensions. The values in a vacuum are on the same structures. There most ions with two or more negative charges don't bind their last electrons, which only the basis holds in. CCSD(T) is a composite estimate of its basis limit in a vacuum, with ωB97M-V's solvation energy added: Hartree–Fock in quadruple zeta, MP2's correlation extrapolated from triple and quadruple zeta (both by PySCF), and Psi4's DLPNO-CCSD(T) less its local MP2 in triple zeta, with its normal cut-offs, but for a tight one on pairs and looser ones on triples. The bases are jun-cc-pV(n+d)Z for H, B to F and Al to Cl, cc-pwCVnZ for the d block, and aug-cc-pwCVnZ less its highest diffuse shell for the heavier p block, with core potentials from Cu on. The d block's outer cores and the heavier p block's d shells are correlated, and other cores are frozen. On 14 small reactions of ours, the local approximation was 0.014 eV (0.6% of their mean size) from canonical CCSD(T) on average, and at most 0.04 eV (3%), and bound every complex a little too weakly.", "charges_and_bond_orders": "Charges, Wiberg's bond orders (both in intrinsic atomic orbitals) and frontier levels are ωB97M-V's in SMD. Atoms are numbered by their lines in that point's own structure, and angles are in degrees.", "free_energies": "A free energy adds to each method's energy the zero-point and thermal terms of a rigid rotor and harmonic oscillator, with Grimme's free-rotor entropy for soft modes, at 1 mol/L. Each state is the lowest arrangement that was found for it, with no symmetry number or entropy of conformers, so values are for one bond. Changes of conformer and of hydrogen bonds, the moves of protons away from an intermediate's centre or within the reactants' and products' complexes, and a metal's uptake of water are all taken to be fast.", "barriers_and_rates": "The barrier is the largest rise in free energy along the path, from the separate reactants, their complex, or any intermediate that is reached before that rise's top. B3LYP-D4, with estimated thermal terms, judges which minima off the path are so reached. But where such a minimum seemed deep enough to raise the barrier, and its way in lay within about 30 kJ/mol of that top, ωB97M-V at 25 °C settles it for all methods. Every method's barrier is along the path that is lowest by ωB97M-V, which needn't be its own lowest. Rates are Eyring's, with no tunnelling or recrossing. The continuum is that of pure water at 25 °C at every temperature, which is a rough stand-in for a hot or concentrated bath, and its own entropy is counted in the energy. Bringing molecules together costs a gas's entropy here, so a barrier from the separate reactants probably grows too fast with temperature, by roughly 15 kJ/mol in 100 K, and these rates give no reliable activation energy."}, "known_errors": "These calculations missed their check against measurements, in every method. On 31 measured rates of molecules in water, ωB97M-V's barriers are 13 kJ/mol (17%) off on average, which is over a hundredfold in rate. It orders 49 of 53 clearly different pairs of molecules' rates rightly, but its differences are about as far off as the measured ones are large. Against 19 etch rates of Si, Ge and their compounds, each taken as one site's barrier, it's 27 kJ/mol (30%) off, and orders only 16 of 21 clear pairs rightly, so it doesn't predict selectivities. Its 22 activation energies are 30 kJ/mol (51%) too low on average. No molecule tested an oxidation, fluoride's attack on Si, or any bond of Si or Ge but Si–O, and nothing tested HfO₂, ZrO₂, a low-k film or any III–V compound but AlN. For bonds of Ge, ωB97M-V rightly makes SiGe slower than Si in TMAH, but with a barrier 40 kJ/mol (46%) too high. That of Ge in H₂O₂ is 57 (83%) too high, which wrongly makes it slower than Si there, though it really etches far faster. In our own tests, three new searches in place of the one, with an earlier and less thorough way of following them up, moved 102 barriers by 4 kJ/mol (6%) on average, 13 of them by over 10, and by at most 26. Converging and vibrating the structures again in a triple-zeta basis on every atom moved 21 smaller cases' barriers by 1.2 kJ/mol (1.4%) on average, and by at most 4. The forces leave out the grid's response. Adding it, on a finer grid, moved 34 structures' free energies by 0.3 kJ/mol on average (0.4% of a typical barrier), and by at most 3.", "separate_reactants": {"about": "The zero of every level is the cluster alone at 1 mol/L, and the etchant together with its waters at 1 mol/L, each in the continuum.", "cluster": {"centre": "Ge2", "centre's_charge": 1.02, "centre's_neighbours": [{"atoms": "Ge2–Si4", "group": "SiH₃, which leaves", "length_ang": 2.389, "bond_order": 0.96, "charge": 0.44}, {"atoms": "Ge2–O1", "group": "OH", "length_ang": 1.821, "bond_order": 0.75, "charge": -0.89, "hydrogen_bonds_accepted": 0, "angle_from_the_leaving_atom": 106}, {"atoms": "Ge2–O3", "group": "OH", "length_ang": 1.821, "bond_order": 0.75, "charge": -0.89, "hydrogen_bonds_accepted": 0, "angle_from_the_leaving_atom": 106}, {"atoms": "Ge2–H6", "group": "H", "length_ang": 1.54, "bond_order": 0.91, "charge": -0.11, "angle_from_the_leaving_atom": 122}], "highest_filled_eV": -10.414, "lowest_empty_eV": 0.973}, "etchant_with_its_waters": {"molecules": "F⁻ + 3 H₂O", "highest_filled_eV": -11.043, "imaginary_modes_counted_as_real_per_cm": ["44i"]}}, "mechanism": "associative: the centre takes a new group, and the bond breaks afterwards", "lowest_path_found": [{"point": "the reactants' complex", "molecules": "GeSiH₆O₂ + F⁻ + 3 H₂O", "free_energy_at_25_C_kJ_per_mol": {"ωB97M-V": 23.9, "PBE0-D3(BJ)": 19.1, "r²SCAN-D4": 13.9, "LC-ωPBE-D3(BJ)": 27.1, "CCSD(T)": 27.1, "ωB97M-V in C-PCM": 18.6}, "energy_without_thermal_terms_by_ωB97M-V_kJ_per_mol": -51.3, "centre": "Ge2", "centre's_charge": 1.01, "centre's_neighbours": [{"atoms": "Ge2–Si4", "group": "SiH₃, which leaves", "length_ang": 2.402, "bond_order": 0.93, "charge": 0.38}, {"atoms": "Ge2–O1", "group": "OH", "length_ang": 1.815, "bond_order": 0.74, "charge": -0.89, "hydrogen_bonds_accepted": 1, "angle_from_the_leaving_atom": 111}, {"atoms": "Ge2–O3", "group": "OH", "length_ang": 1.814, "bond_order": 0.77, "charge": -0.91, "hydrogen_bonds_accepted": 0, "angle_from_the_leaving_atom": 110}, {"atoms": "Ge2–H10", "group": "H", "length_ang": 1.536, "bond_order": 0.93, "charge": -0.1, "angle_from_the_leaving_atom": 119}]}, {"point": "saddle 1", "what": "Between the two ends of its descents, Ge2–F5 forms.", "unstable_mode_per_cm": "51i", "that_mode_mostly_changes": ["Ge2–F5"], "free_energy_at_25_C_kJ_per_mol": {"ωB97M-V": 42.7, "PBE0-D3(BJ)": 44.3, "r²SCAN-D4": 37.6, "LC-ωPBE-D3(BJ)": 47.8, "CCSD(T)": 51.3, "ωB97M-V in C-PCM": 37.1}, "energy_without_thermal_terms_by_ωB97M-V_kJ_per_mol": -28.3, "centre": "Ge2", "centre's_charge": 1.02, "centre's_neighbours": [{"atoms": "Ge2–Si4", "group": "SiH₃, which leaves", "length_ang": 2.387, "bond_order": 0.94, "charge": 0.4}, {"atoms": "Ge2–O1", "group": "OH", "length_ang": 1.828, "bond_order": 0.73, "charge": -0.92, "hydrogen_bonds_accepted": 0, "angle_from_the_leaving_atom": 110}, {"atoms": "Ge2–O3", "group": "OH", "length_ang": 1.84, "bond_order": 0.68, "charge": -0.87, "hydrogen_bonds_accepted": 1, "angle_from_the_leaving_atom": 111}, {"atoms": "Ge2–F5", "group": "F", "length_ang": 2.584, "bond_order": 0.11, "charge": -0.75, "hydrogen_bonds_accepted": 2, "angle_from_the_leaving_atom": 74}, {"atoms": "Ge2–H10", "group": "H", "length_ang": 1.536, "bond_order": 0.91, "charge": -0.11, "angle_from_the_leaving_atom": 121}], "other_imaginary_modes_counted_as_real_per_cm": ["5i"]}, {"point": "intermediate 1", "what": "an adduct", "molecules": "GeSiH₆O₂F⁻ + 3 H₂O", "free_energy_at_25_C_kJ_per_mol": {"ωB97M-V": 31.0, "PBE0-D3(BJ)": 35.4, "r²SCAN-D4": 26.8, "LC-ωPBE-D3(BJ)": 38.8, "CCSD(T)": 43.1, "ωB97M-V in C-PCM": 24.2}, "energy_without_thermal_terms_by_ωB97M-V_kJ_per_mol": -38.0, "centre": "Ge2", "centre's_charge": 1.03, "centre's_neighbours": [{"atoms": "Ge2–Si4", "group": "SiH₃, which leaves", "length_ang": 2.386, "bond_order": 0.94, "charge": 0.4}, {"atoms": "Ge2–O1", "group": "OH", "length_ang": 1.843, "bond_order": 0.68, "charge": -0.86, "hydrogen_bonds_accepted": 1, "angle_from_the_leaving_atom": 118}, {"atoms": "Ge2–O3", "group": "OH", "length_ang": 1.914, "bond_order": 0.58, "charge": -0.89, "hydrogen_bonds_accepted": 1, "angle_from_the_leaving_atom": 97}, {"atoms": "Ge2–F5", "group": "F", "length_ang": 2.107, "bond_order": 0.29, "charge": -0.69, "hydrogen_bonds_accepted": 1, "angle_from_the_leaving_atom": 83}, {"atoms": "Ge2–H10", "group": "H", "length_ang": 1.539, "bond_order": 0.9, "charge": -0.13, "angle_from_the_leaving_atom": 127}]}, {"point": "saddle 2", "what": "Between the two ends of its descents, Ge2–Si4 breaks.", "unstable_mode_per_cm": "55i", "that_mode_mostly_changes": ["Ge2–Si4"], "free_energy_at_25_C_kJ_per_mol": {"ωB97M-V": 131.1, "PBE0-D3(BJ)": 128.9, "r²SCAN-D4": 123.9, "LC-ωPBE-D3(BJ)": 149.5, "CCSD(T)": 143.1, "ωB97M-V in C-PCM": 119.0}, "energy_without_thermal_terms_by_ωB97M-V_kJ_per_mol": 64.0, "centre": "Ge2", "centre's_charge": 1.49, "centre's_neighbours": [{"atoms": "Ge2–Si4", "group": "SiH₃, which leaves", "length_ang": 3.362, "bond_order": 0.14, "charge": -0.28}, {"atoms": "Ge2–O1", "group": "OH", "length_ang": 1.768, "bond_order": 0.83, "charge": -0.89, "hydrogen_bonds_accepted": 0, "angle_from_the_leaving_atom": 94}, {"atoms": "Ge2–O3", "group": "OH", "length_ang": 1.798, "bond_order": 0.74, "charge": -0.84, "hydrogen_bonds_accepted": 1, "angle_from_the_leaving_atom": 78}, {"atoms": "Ge2–F5", "group": "F", "length_ang": 1.798, "bond_order": 0.57, "charge": -0.61, "hydrogen_bonds_accepted": 0, "angle_from_the_leaving_atom": 164}, {"atoms": "Ge2–H10", "group": "H", "length_ang": 1.52, "bond_order": 0.88, "charge": -0.08, "angle_from_the_leaving_atom": 68}]}, {"point": "intermediate 2", "what": "an intermediate with the bond broken and a new group on the centre", "molecules": "GeH₃O₂F + SiH₃⁻ + 3 H₂O", "free_energy_at_25_C_kJ_per_mol": {"ωB97M-V": 124.3, "PBE0-D3(BJ)": 119.7, "r²SCAN-D4": 114.1, "LC-ωPBE-D3(BJ)": 141.6, "CCSD(T)": 133.3, "ωB97M-V in C-PCM": 113.7}, "energy_without_thermal_terms_by_ωB97M-V_kJ_per_mol": 59.9, "centre": "Ge2", "centre's_charge": 1.54, "centre's_neighbours": [{"atoms": "Ge2–Si4", "group": "SiH₃, which leaves", "length_ang": 4.417, "bond_order": 0, "charge": -0.27}, {"atoms": "Ge2–O1", "group": "OH", "length_ang": 1.767, "bond_order": 0.83, "charge": -0.9, "hydrogen_bonds_accepted": 0, "angle_from_the_leaving_atom": 92}, {"atoms": "Ge2–O3", "group": "OH", "length_ang": 1.778, "bond_order": 0.79, "charge": -0.85, "hydrogen_bonds_accepted": 1, "angle_from_the_leaving_atom": 42}, {"atoms": "Ge2–F5", "group": "F", "length_ang": 1.789, "bond_order": 0.59, "charge": -0.6, "hydrogen_bonds_accepted": 0, "angle_from_the_leaving_atom": 75}, {"atoms": "Ge2–H10", "group": "H", "length_ang": 1.518, "bond_order": 0.91, "charge": -0.08, "angle_from_the_leaving_atom": 152}]}, {"point": "saddle 3", "what": "Between the two ends of its descents, H11 moves from O3 to Si4.", "unstable_mode_per_cm": "1059i", "that_mode_mostly_changes": ["O3–H11", "Si4–H11"], "free_energy_at_25_C_kJ_per_mol": {"ωB97M-V": 129.4, "PBE0-D3(BJ)": 123.7, "r²SCAN-D4": 110.6, "LC-ωPBE-D3(BJ)": 145.9, "CCSD(T)": 138.1, "ωB97M-V in C-PCM": 121.0}, "energy_without_thermal_terms_by_ωB97M-V_kJ_per_mol": 72.7, "centre": "Ge2", "centre's_charge": 1.51, "centre's_neighbours": [{"atoms": "Ge2–Si4", "group": "SiH₃, which leaves", "length_ang": 4.188, "bond_order": 0, "charge": -0.04}, {"atoms": "Ge2–O1", "group": "OH", "length_ang": 1.775, "bond_order": 0.82, "charge": -0.9, "hydrogen_bonds_accepted": 0, "angle_from_the_leaving_atom": 149}, {"atoms": "Ge2–O3", "group": "OH", "length_ang": 1.75, "bond_order": 0.88, "charge": -0.93, "hydrogen_bonds_accepted": 1, "angle_from_the_leaving_atom": 40}, {"atoms": "Ge2–F5", "group": "F", "length_ang": 1.816, "bond_order": 0.54, "charge": -0.59, "hydrogen_bonds_accepted": 1, "angle_from_the_leaving_atom": 77}, {"atoms": "Ge2–H10", "group": "H", "length_ang": 1.523, "bond_order": 0.89, "charge": -0.1, "angle_from_the_leaving_atom": 100}], "other_changing_bonds": [{"atoms": "O3–H11", "length_ang": 1.194, "bond_order": 0.43}, {"atoms": "Si4–H11", "length_ang": 1.885, "bond_order": 0.5}]}, {"point": "the products' complex", "molecules": "GeH₄O₃F⁻ + SiH₄ + 2 H₂O", "free_energy_at_25_C_kJ_per_mol": {"ωB97M-V": -2.7, "PBE0-D3(BJ)": 16.9, "r²SCAN-D4": -2.5, "LC-ωPBE-D3(BJ)": 11.3, "CCSD(T)": 13.8, "ωB97M-V in C-PCM": -13.2}, "energy_without_thermal_terms_by_ωB97M-V_kJ_per_mol": -62.0, "centre": "Ge2", "centre's_charge": 1.49, "centre's_neighbours": [{"atoms": "Ge2–Si4", "group": "SiH₄, which leaves", "length_ang": 4.199, "bond_order": 0, "charge": 0.57}, {"atoms": "Ge2–O1", "group": "OH", "length_ang": 1.893, "bond_order": 0.58, "charge": -0.89, "hydrogen_bonds_accepted": 1}, {"atoms": "Ge2–O3", "group": "OH", "length_ang": 1.819, "bond_order": 0.71, "charge": -0.9, "hydrogen_bonds_accepted": 0}, {"atoms": "Ge2–F5", "group": "F", "length_ang": 1.944, "bond_order": 0.41, "charge": -0.7, "hydrogen_bonds_accepted": 0}, {"atoms": "Ge2–O6", "group": "OH", "length_ang": 1.829, "bond_order": 0.68, "charge": -0.86, "hydrogen_bonds_accepted": 1}, {"atoms": "Ge2–H10", "group": "H", "length_ang": 1.532, "bond_order": 0.84, "charge": -0.16}]}], "barrier": {"at_25_C_kJ_per_mol": {"ωB97M-V": 131.1, "PBE0-D3(BJ)": 128.9, "r²SCAN-D4": 123.9, "LC-ωPBE-D3(BJ)": 149.5, "CCSD(T)": 143.1, "ωB97M-V in C-PCM": 121.0}, "range_over_the_methods_kJ_per_mol": 28.5, "that_range_as_percent_of_ωB97M-V's_barrier": 22, "by_ωB97M-V_it_runs": "from the separate reactants to saddle 2", "its_parts_by_ωB97M-V_kJ_per_mol": {"energy_in_a_vacuum": -36.4, "the_continuum": 100.4, "zero_point_energy": 8.3, "thermal_enthalpy": -3.8, "minus_T_times_entropy": 62.5}, "the_same_rise_by_the_structures'_B3LYP-D4_kJ_per_mol": 153.3}, "rates": [{"celsius": 25, "barrier_by_ωB97M-V_kJ_per_mol": 131.1, "log10_of_the_rate_per_second_with_1_mol_per_L_of_etchant": {"ωB97M-V": -10.2, "PBE0-D3(BJ)": -9.8, "r²SCAN-D4": -8.9, "LC-ωPBE-D3(BJ)": -13.4, "CCSD(T)": -12.3, "ωB97M-V in C-PCM": -8.4}, "log10_of_the_dilute_rate_constant_from_the_separate_reactants_by_ωB97M-V_L_per_mol_s": -10.2}, {"celsius": 80, "barrier_by_ωB97M-V_kJ_per_mol": 142.2, "log10_of_the_rate_per_second_with_1_mol_per_L_of_etchant": {"ωB97M-V": -8.2, "PBE0-D3(BJ)": -7.8, "r²SCAN-D4": -7.1, "LC-ωPBE-D3(BJ)": -10.9, "CCSD(T)": -9.9, "ωB97M-V in C-PCM": -6.7}}], "another_path": {"mechanism": "direct: no adduct of the new group was found to lie on the path", "points": ["the reactants' complex", {"point": "saddle 4", "what": "Between the two ends of its descents, Ge2–F5 forms and Ge2–Si4 breaks.", "unstable_mode_per_cm": "79i", "that_mode_mostly_changes": ["Ge2–Si4"], "free_energy_at_25_C_kJ_per_mol": {"ωB97M-V": 132.6, "PBE0-D3(BJ)": 132.5, "r²SCAN-D4": 126.8, "LC-ωPBE-D3(BJ)": 154.0, "CCSD(T)": 142.6, "ωB97M-V in C-PCM": 120.7}, "energy_without_thermal_terms_by_ωB97M-V_kJ_per_mol": 67.5, "centre": "Ge2", "centre's_charge": 1.49, "centre's_neighbours": [{"atoms": "Ge2–Si4", "group": "SiH₃, which leaves", "length_ang": 3.472, "bond_order": 0.12, "charge": -0.28}, {"atoms": "Ge2–O1", "group": "OH", "length_ang": 1.768, "bond_order": 0.83, "charge": -0.89, "hydrogen_bonds_accepted": 0, "angle_from_the_leaving_atom": 85}, {"atoms": "Ge2–O3", "group": "OH", "length_ang": 1.792, "bond_order": 0.76, "charge": -0.86, "hydrogen_bonds_accepted": 1, "angle_from_the_leaving_atom": 70}, {"atoms": "Ge2–F5", "group": "F", "length_ang": 1.812, "bond_order": 0.55, "charge": -0.58, "hydrogen_bonds_accepted": 1, "angle_from_the_leaving_atom": 167}, {"atoms": "Ge2–H10", "group": "H", "length_ang": 1.518, "bond_order": 0.89, "charge": -0.08, "angle_from_the_leaving_atom": 82}], "other_imaginary_modes_counted_as_real_per_cm": ["14i"]}, "intermediate 2", "saddle 3", "the products' complex"], "barrier_at_25_C_kJ_per_mol": {"ωB97M-V": 132.6, "PBE0-D3(BJ)": 132.5, "r²SCAN-D4": 126.8, "LC-ωPBE-D3(BJ)": 154.0, "CCSD(T)": 142.6, "ωB97M-V in C-PCM": 121.0}}, "net_reaction": {"about": "That bond's reaction with the neutral reagent, between separate molecules in the continuum with no explicit water, each at 1 mol/L but for water, which is pure. Against eight measured equilibria, ωB97M-V's net reactions are 28 kJ/mol (109%) too favourable for the four in which HF replaces a borate's OH, and 6 (47%) off on average for the rest. Against the NBS tables (Wagman et al., J. Phys. Chem. Ref. Data 11, Suppl. 2, 1982), ωB97M-V in SMD hydrates a lone HF 14 kJ/mol (43%) too weakly, and a water 4 kJ/mol (16%) too strongly, which by itself makes the side with HF too high.", "smiles": "F + [OH][GeH]([OH])[SiH3] >> [OH][GeH]([OH])[F] + [SiH4]", "free_energy_at_25_C_kJ_per_mol": {"ωB97M-V": -70.3, "PBE0-D3(BJ)": -55.2, "r²SCAN-D4": -70.3, "LC-ωPBE-D3(BJ)": -62.8, "CCSD(T)": -62.6, "ωB97M-V in C-PCM": -67.5}, "energy_without_thermal_terms_by_ωB97M-V_kJ_per_mol": -62.1}, "starts_in_the_search": 8331, "series": ["Ge–SiH₃, with H or OH on the centre, in which what changes is the number of OH groups on the centre", "GeH(OH)₂–SiH₃ with each etchant"], "structures_ang": {"the separate cluster": ["O 0.679 1.794 0.522", "Ge 0.283 0.341 -0.503", "O 1.785 -0.688 -0.559", "Si -1.330 -0.910 0.736", "H 1.128 2.487 0.011", "H -0.002 0.835 -1.933", "H 2.411 -0.379 -1.233", "H -2.564 -0.099 0.873", "H -1.626 -2.170 0.012", "H -0.765 -1.211 2.075"], "the reactants' complex": ["O 1.382 -1.230 -0.435", "Ge -0.224 -1.930 0.041", "O -1.166 -2.170 -1.490", "Si -1.397 -0.426 1.502", "F 0.920 1.044 -1.596", "O -1.436 0.415 -2.437", "O 1.261 2.482 0.523", "O 2.491 0.239 1.715", "H 1.246 -0.356 -0.907", "H 0.089 -3.347 0.545", "H -1.366 -1.286 -1.886", "H -2.777 -0.933 1.710", "H -0.702 -0.344 2.810", "H -1.453 0.920 0.882", "H -0.538 0.715 -2.108", "H -2.078 0.914 -1.911", "H 0.388 2.640 0.910", "H 1.085 1.962 -0.314", "H 2.091 1.085 1.413", "H 2.183 -0.395 1.032"], "saddle 1": ["O 0.109 -2.615 0.862", "Ge 0.694 -0.923 1.229", "O -0.910 -0.117 1.632", "Si 1.691 0.052 -0.708", "F 1.082 1.563 1.815", "O 0.199 3.560 0.484", "O -2.352 -0.024 -0.668", "O -1.256 -2.371 -1.582", "H -0.351 -2.633 -0.008", "H 1.504 -1.144 2.516", "H -0.613 0.788 1.863", "H 3.019 0.625 -0.380", "H 1.877 -0.976 -1.769", "H 0.799 1.110 -1.242", "H 0.132 3.254 -0.432", "H 0.557 2.768 0.991", "H -1.857 0.004 0.193", "H -2.043 0.754 -1.157", "H -1.658 -1.497 -1.349", "H -0.623 -2.177 -2.289"], "intermediate 1": ["O 0.471 1.163 -1.297", "Ge 1.378 -0.173 -0.409", "O 0.658 -1.526 -1.556", "Si 0.433 -0.992 1.623", "F 2.042 1.394 0.832", "O 0.270 3.117 1.733", "O -2.252 0.755 -0.814", "O -1.967 -1.996 -1.332", "H 0.724 2.014 -0.904", "H 2.848 -0.293 -0.850", "H 0.948 -1.418 -2.475", "H -0.306 -2.268 1.431", "H -0.504 0.023 2.166", "H 1.515 -1.221 2.614", "H 0.936 2.455 1.411", "H -0.566 2.629 1.748", "H -1.308 0.976 -0.987", "H -2.276 -0.217 -0.951", "H -2.062 -2.557 -0.548", "H -0.982 -1.865 -1.435"], "saddle 2": ["O -1.200 -1.654 0.034", "Ge 0.291 -1.538 0.978", "O 0.775 0.140 1.402", "Si 2.151 -0.635 -1.674", "F -0.246 -2.000 2.630", "O -2.447 0.727 -0.109", "O -0.374 1.688 -1.642", "O -1.365 1.676 2.290", "H -1.702 -0.789 -0.005", "H 1.337 -2.584 0.629", "H 1.194 0.510 0.596", "H 3.444 -1.064 -0.996", "H 2.759 0.078 -2.873", "H 1.818 -1.957 -2.351", "H -2.218 1.104 0.771", "H -1.779 1.130 -0.716", "H -0.512 1.741 -2.601", "H 0.328 0.996 -1.528", "H -0.558 1.159 2.060", "H -1.696 1.271 3.105"], "intermediate 2": ["O 1.436 2.241 -0.028", "Ge 1.248 1.541 1.584", "O 0.096 0.187 1.605", "Si 0.951 -2.561 -0.027", "F 2.829 0.792 1.955", "O -2.431 0.836 0.699", "O 0.715 0.389 -1.825", "O -1.983 0.922 -2.001", "H 1.197 1.580 -0.742", "H 0.970 2.578 2.657", "H 0.371 -0.580 0.998", "H 0.880 -3.471 1.192", "H 0.152 -3.435 -0.984", "H 2.345 -2.958 -0.496", "H -1.549 0.583 1.064", "H -3.034 0.135 0.989", "H -0.253 0.555 -1.945", "H 0.750 -0.397 -1.226", "H -2.472 0.203 -2.428", "H -2.216 0.859 -1.040"], "saddle 3": ["O -1.852 1.631 1.830", "Ge -0.927 1.798 0.324", "O -1.133 0.423 -0.740", "Si 0.982 -0.028 -2.925", "F 0.805 1.716 0.865", "O -0.384 -1.835 0.633", "O 2.218 -0.690 0.591", "O -1.547 -0.861 2.890", "H -1.785 0.719 2.225", "H -1.094 3.205 -0.233", "H -0.334 0.309 -1.620", "H 0.743 -1.079 -3.988", "H 1.504 1.110 -3.777", "H 2.293 -0.539 -2.348", "H -0.737 -1.090 0.084", "H 0.570 -1.611 0.696", "H 2.379 -0.723 -0.368", "H 1.798 0.183 0.726", "H -1.119 -1.306 2.111", "H -2.382 -1.333 3.025"], "the products' complex": ["O -1.308 -0.228 -1.676", "Ge 0.470 -0.819 -1.408", "O 0.568 -1.442 -3.115", "Si 0.844 -0.702 2.772", "F 2.317 -1.382 -1.187", "O 1.063 0.894 -1.173", "O -2.608 0.787 0.441", "O -0.336 2.449 0.673", "H -1.380 0.401 -2.410", "H 0.073 -1.707 -0.224", "H 1.459 -1.799 -3.260", "H 1.078 -0.128 4.121", "H 1.737 -0.039 1.793", "H 1.141 -2.156 2.804", "H 2.018 0.868 -1.002", "H -0.571 -0.496 2.387", "H -3.409 1.215 0.107", "H -2.170 0.390 -0.364", "H 0.203 1.931 0.033", "H -1.187 1.961 0.689"], "saddle 4": ["O -0.750 -1.210 -1.055", "Ge 0.718 -1.377 -0.085", "O 1.382 0.154 0.569", "Si 2.266 0.429 -2.614", "F 0.093 -2.034 1.483", "O -2.080 1.102 -0.607", "O -0.691 1.674 1.669", "O -1.470 -0.522 3.221", "H -1.246 -0.361 -0.890", "H 1.638 -2.474 -0.590", "H 1.799 0.554 -0.248", "H 2.256 -0.832 -3.474", "H 3.635 0.945 -3.045", "H 1.421 1.300 -3.538", "H -1.659 1.383 0.247", "H -3.011 0.942 -0.391", "H 0.115 1.242 1.304", "H -1.042 0.997 2.291", "H -0.975 -1.137 2.643", "H -2.400 -0.773 3.109"]}, "run_times": ["search by a learned potential (OrbMol-v2) plus a model of solvation, 2 runs (10 to 20 atoms): 170 to 1,291 s each on 16 vCPUs (AMD EPYC, Intel Xeon).", "convergence of saddles, with the descents to their ends, by B3LYP-D4 in C-PCM water, in PySCF, 4 runs (20 atoms): 429 to 581 s each on 8 vCPUs (AMD EPYC).", "relaxation of the lowest candidates by B3LYP-D4 in C-PCM water, in PySCF, 4 runs (20 atoms): 239 to 292 s each on 8 vCPUs (AMD EPYC).", "vibrations by B3LYP-D4 in C-PCM water, in PySCF, 8 runs (20 atoms): 321 to 441 s each on 16 vCPUs (AMD EPYC, Intel Xeon).", "search by a learned potential (OrbMol-v2) plus a model of solvation, 4 runs (2 to 10 atoms): 11 to 291 s each on 4 vCPUs (AMD EPYC).", "relaxation of the lowest candidates by B3LYP-D4 in C-PCM water, in PySCF, 5 runs (2 to 10 atoms): 12 to 149 s each on 4 vCPUs (AMD EPYC, Intel Xeon).", "vibrations by B3LYP-D4 in C-PCM water, in PySCF, 5 runs (2 to 10 atoms): 7 to 132 s each on 4 vCPUs (AMD EPYC, Intel Xeon).", "def2-TZVPD single points in PySCF, in four functionals in SMD water, and in ωB97M-V also in C-PCM and a vacuum, 13 runs (2 to 20 atoms): 11 to 692 s each on 4 vCPUs (AMD EPYC, Intel Xeon)."]}